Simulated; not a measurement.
{"formula": "YPO4", "space_group": "I4_1/amd", "property": "relaxed structure and ground state", "method": {"name": "PBE0", "program": "dft", "in_general": "The crystal is relaxed with density functional theory in a plane-wave PAW code, using PBE0, a hybrid functional with a quarter of exact exchange, with spin. DFT starts from a learned potential's guess (PET-MAD or PET-OMat) where that lies near the starting structure, and from the starting structure too where the guess goes far. A few collinear magnetic orders are tried wherever a moment survives, and the relaxation keeps the starting symmetry unless such an order lowers it. All this is at 0 K, for perfectly ordered crystals, without zero-point energy, spin–orbit coupling, a Hubbard U or long-range dispersion forces. Here r²SCAN relaxes each crystal first and searches its magnetic orders. PBE0 then relaxes it again on a coarser k-mesh, and its energy is corrected to the usual mesh by the change that r²SCAN shows between the two. In HSE06, where we tested it, that leaves an error of about 2 meV per atom in an insulator, and up to 20 in a metal. Where both functionals give a crystal no moments and a gap of over 0.15 eV, and r²SCAN shows that the coarser mesh displaces its structure, that is corrected in the same way."}, "structure": {"origin_choice": 2, "cell": {"a": 6.91, "c": 6.008}, "sites": [["Y", "4a", 0, 0.75, 0.125], ["P", "4b", 0, 0.25, 0.375], ["O", "16h", 0, 0.0761, 0.2153]], "relaxed_in": "PBE0", "starting_structure": "a measured one from the Crystallography Open Database", "before_relaxation": {"space_group": "I4_1/amd", "origin_choice": 2, "cell": {"a": 6.882, "c": 6.018}, "sites": [["Y", "4a", 0, 0.75, 0.125], ["P", "4b", 0, 0.25, 0.375], ["O", "16h", 0, 0.0749, 0.2147]]}}, "values": {"volume_Å3_per_atom": 11.95, "density_g_per_cm3": 4.26, "formation_energy_eV_per_atom": -3.198, "band_gap_eV": 8.62, "least_direct_gap_eV": 8.82, "magnetic_order": "none"}, "measured": ["Measured at an unlisted temperature: a = 6.882 Å and c = 6.018 Å (Milligan et al., Inorganica Chimica Acta 60, 39, 1982; COD 1530427). The relaxed volume is 0.7% larger. In the measured cell, the relaxed fractional coordinates put every atom within 0.01 Å of its measured place."], "notes_on_the_results": {"notes": ["Relaxed YPO₄: space group I4_1/amd, 12 atoms in the primitive cell, 11.95 Å³ per atom, 4.26 g/cm³", "Neighbours: Y has 8 O (4 at 2.32 and 4 at 2.37 Å) [distorted YO₈ triangular dodecahedron]. P has 4 O at 1.54 Å. O has 1 P at 1.54 Å and 2 Y at 2.32 and 2.37 Å. The shortest Y–Y distance is 3.77 Å.", "Formation energy: −3.198 eV per atom, from hcp Y (space group P6_3/mmc, ferromagnetic in the lowest state that our search found in PBE0, unlike the real metal), black P (space group Cmce; measured enthalpies usually start from red P or else from white P, which lies higher) and O₂ molecules.", "Magnetism: no moments.", "r²SCAN had relaxed the crystal to 11.97 Å³ per atom.", "Band gap (PBE0): 8.62 eV, indirect, from Γ to a point near k = (0.36, 0.36, 0). The least direct gap is 8.82 eV, at Γ. On this structure r²SCAN's gap is 6.60 eV, and its least direct gap is 6.80 eV. Here k is in the reciprocal axes of the conventional cell."]}, "run_times": {"this_calculation": ["r²SCAN single point, 4 runs (12 atoms): from 3 s (3×3×3 k-mesh) to 6 s (256 k-points) on 4 vCPUs (AMD EPYC), summing to 20 s.", "r²SCAN relaxation (12 atoms, 4×4×4 k-mesh, 5 steps): 7 s on 4 vCPUs (AMD EPYC).", "PBE0 relaxation (12 atoms, 3×3×3 k-mesh, 5 steps): 17 s on 16 vCPUs (AMD EPYC).", "r²SCAN single point with band energies, 3 runs (12 atoms, 4×4×4 k-mesh): from 4 s (bands at 10 k-points) to 7 s (bands at 61 k-points) on 4 vCPUs (AMD EPYC), summing to 16 s.", "PBE0 single point with band energies (12 atoms, 32 k-points, bands at 3 k-points): 12 s on 16 vCPUs (Intel Xeon).", "Together these used 11 vCPU-minutes."]}}